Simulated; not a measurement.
{"step": "HCOOH* → HCOO* + H*", "face": "Ru(10-11)", "about": "Part of a network of reactions for the thermal atomic layer deposition of Ru on itself. The slab was cut from the crystal at rev-vdW-DF2's lattice (a = 2.711, c = 4.276 Å), and is 6.5 Å thick, with its lowest 50% of atoms held. In rev-vdW-DF2 its surface energy is 10% above that of the lowest face that was tried, (0001). In rev-vdW-DF2's tests of this slab with Cl, CO and an adatom, a finer k-mesh than the energies' moved an energy of adsorption by up to 0.02 eV (1.0%), a wider cell (where the site was the same) by 0.008 eV (0.4%), and more held layers by 0.09 eV (4.8%), where the percentages are of those energies' mean size.", "method": "Plane-wave PAW DFT in our DFT code. rev-vdW-DF2 made the structures and vibrations, from starts that learned potentials proposed, and r²SCAN+rVV10, optB88-vdW and RPBE are single points on those structures. optB88-vdW is close kin to rev-vdW-DF2, so their agreement shows little, and RPBE has no dispersion, so it binds large fragments too weakly. A star marks what is adsorbed. Each fragment is alone in its cell on a clean face, where a film that grows is crowded and rough. Energies are electronic, with no zero-point energy unless they say so. The slab is Ru56, with its lowest 28 atoms held, in a cell of 0.93 nm² by 25 Å, with a dipole correction. Its k-mesh is 2×2 shifted for structures and 3×3 for energies, which are extrapolated from a Gaussian smearing of 0.2 eV. Each energy had a search for lower electronic states. rev-vdW-DF2's also tested for a magnet, and the other methods have spin only where it found one. Wavenumbers are with the slab held still, so by the reduced mass the stretch of a bond to one of its atoms is too low, by up to about half where that atom is much the lighter. Reactants and products are each at their lowest found, and apart, from runs that aren't among those timed here. Free molecules and solids were relaxed in rev-vdW-DF2 too, in cells and meshes of their own, and each method has one cutoff for them and the slab. Atoms count as bonded within 1.22 times the sum of their covalent radii plus 0.1 Å, and hollows of different stacking aren't told apart.", "search": "The learned potential PET-MAD began 18 scans and 40 guesses with the bonds half made, and refined the lowest, which it also tried at 24 other places. Another learned potential climbed from 32 copies of the lowest tops. DFT tried 4 of the lowest paths, and a lower one may exist. Moves between sites and conformers are taken to be faster than the step. One calculator jumped between all these structures, which is the likely cause of any warning on its trajectory's energy.", "known_errors": ["Against 15 barriers of small molecules on Ru, Rh, Ir and NiAl, derived from measurements (three are those of functionals that match molecular beams, one of them RPBE), the mean absolute error was 0.41 eV (46% of the mean size) in rev-vdW-DF2, 0.50 (55%) in r²SCAN+rVV10, 0.35 (39%) in optB88-vdW and 0.16 (18%) in RPBE. On average rev-vdW-DF2 put the 7 from the gas 0.56 eV (77%) too low, the 5 splittings on the surface 0.29 eV (31%) too low and the 3 recombinations 0.28 eV (22%) too high. In rev-vdW-DF2, 29 differences between them of over 0.2 eV (0.87 on average) were 58% off, and 86% had the right sign. So rev-vdW-DF2 missed our pass mark (0.2 eV and 25%, with differences under 50% off and 85% right in sign). RPBE met it. Trends between faces are barely tested. No measured case had a halogen, a precursor or a large ligand, or was on Mo or a silicide.", "A random 162 steps were searched again on PET-MAD alone, about three times as hard and from another seed. In rev-vdW-DF2 its top was over 0.1 eV lower (about 14% of a typical barrier) in 24, and that much higher in 11. Only 10 of the lower ones were converged saddles that lead to the products, and those were at most 0.5 eV lower.", "As a test of the program alone, VASP made r²SCAN+rVV10 single points on the same structures for 1099 steps of smaller fragments without spin. Its barriers differed from our DFT code's by a mean 0.004 eV (0.6% of their mean size), and by at most 0.03."], "outcome": "The top is a saddle that was converged on DFT's forces, with a negative curvature along its mode. DFT relaxations from its two sides gave the structures before and after it. Those could stop at 0.05 eV/Å, so either may be a shelf and no true minimum.", "top_above_the_reactants_eV": {"rev-vdW-DF2": 0.43, "r²SCAN+rVV10": 0.55, "optB88-vdW": 0.4, "RPBE": 0.07, "range": "0.48 eV, 132% of their mean size (0.15 eV without RPBE)"}, "top_above_the_free_molecule_eV": {"rev-vdW-DF2": -0.65, "r²SCAN+rVV10": -0.81, "optB88-vdW": -0.66, "RPBE": 0.07, "range": "0.88 eV, 161% of their mean size (0.16 eV without RPBE)", "signs": "differ, but only by RPBE's"}, "reaction_energy_eV": {"rev-vdW-DF2": -1.04, "r²SCAN+rVV10": -1.08, "optB88-vdW": -1.08, "RPBE": -1.32, "range": "0.28 eV, 25% of their mean size (0.04 eV without RPBE)", "signs": "agree"}, "rates": {"about": "By transition-state theory, at kT/h over the highest in free energy of the top and the two sides, with no tunnelling, diffusion or count of equivalent paths. Where two fragments meet, a constant is per site, and is to be multiplied by both coverages. The adsorbate's atoms vibrate harmonically on a rigid slab, with imaginary modes and those under 50 cm⁻¹ raised to that, which understates the entropy of what is loosely bound.", "°C": [200, 300, 400], "forward": {"rev-vdW-DF2_zero_point_change_to_the_top_eV": -0.18, "rev-vdW-DF2_prefactor_over_the_top_at_300_°C_per_s": "1.8e+14", "log10_rate_constant_per_s": {"rev-vdW-DF2": [11.5, 12.1, 12.5], "r²SCAN+rVV10": [10.2, 11.0, 11.6], "optB88-vdW": [11.8, 12.3, 12.7], "RPBE": [13.0, 13.1, 13.1], "range": [2.8, 2.1, 1.5], "range_without_RPBE": [1.6, 1.3, 1.1]}}, "backward": {"rev-vdW-DF2_zero_point_change_to_the_top_eV": -0.08, "rev-vdW-DF2_prefactor_over_the_top_at_300_°C_per_s": "3.8e+13", "log10_rate_constant_per_s": {"rev-vdW-DF2": [-1.3, 1.4, 3.2], "r²SCAN+rVV10": [-3.0, 0.0, 2.1], "optB88-vdW": [-1.4, 1.3, 3.2], "RPBE": [-2.8, -0.1, 1.8], "range": [1.7, 1.5, 1.4], "range_without_RPBE": [1.7, 1.4, 1.1]}}, "from_the_gas": {"about": "Of an ideal gas that is trapped at every collision, and then either leaves or takes this step, on 15 sites a nm².", "collisions_per_site_and_s_at_10_Pa": [12000.0, 11000.0, 10000.0], "log10_chance_per_collision": {"rev-vdW-DF2": [0.0, 0.0, 0.0], "r²SCAN+rVV10": [0.0, 0.0, 0.0], "optB88-vdW": [0.0, 0.0, 0.0], "RPBE": [-5.3, -5.1, -5.0], "range": [5.3, 5.1, 5.0], "range_without_RPBE": [0.0, 0.0, 0.0]}}}, "in_rev-vdW-DF2": {"apart": {"HCOOH*": "O to 2 Ru; C to 1 Ru; O to 1 Ru", "H*": "H to 3 Ru", "HCOO*": "O to 1 Ru (×2)"}, "along_the_path": {"before": {"eV_against_the_top_on_the_structures_mesh": -0.31, "parting_O4–H5_Å": 1.02, "bonded": "O to 1 Ru"}, "top": {"eV_against_the_top_on_the_structures_mesh": 0.0, "parting_O4–H5_Å": 1.33, "bonded": "O to 1 Ru; H to 1 Ru"}, "after": {"eV_against_the_top_on_the_structures_mesh": -1.33, "parting_O4–H5_Å": 2.79, "bonded": "O to 1 Ru (×2); H to 1 Ru"}}, "at_the_top": {"bonds_to_the_slab_Å": {"O1–Ru(s)": [2.09], "H5–Ru(s)": [1.95]}, "own_bonds_Å": {"O1–C2": 1.26, "C2–H3": 1.11, "C2–O4": 1.28}, "bader_charge_e": -0.35, "bader_charges_e": {"O1": -1.12, "C2": 1.57, "H3": 0.09, "O4": -1.07, "H5": 0.18}, "work_function_eV": {"clean": 5.2, "with_it": 4.83}, "d_band_centre_of_the_bonded_atoms_when_clean_eV": -1.37, "largest_move_of_a_slab_atom_Å": 0.09, "wavenumbers_cm-1": "1098i 50 83 115 189 285 323 629 819 859 963 1278 1331 1526 2944", "structure_Å": "O1 0.00 0.00 2.17; C2 0.40 0.96 2.89; H3 0.36 0.80 3.98; O4 0.84 2.09 2.51; H5 1.23 2.12 1.25; Ru(s) -0.12 -0.08 0.08; Ru(s) -0.17 2.67 0.01"}}, "notes": ["No barrier was sought between the gas and its adsorbed state."], "run_times": ["a search for a fragment's poses with the learned potential PET-MAD (61 atoms): 352 s on 16 vCPUs (AMD EPYC).", "a search for a step's saddles with the learned potential PET-MAD (61 atoms): 672 s on 16 vCPUs (Intel Xeon).", "rev-vdW-DF2 search for a saddle and its ends in our DFT code, with the learned potential PET-MAD choosing the steps, 2 runs (61 atoms): 331 to 713 s each on 16 vCPUs (AMD EPYC).", "rev-vdW-DF2 relaxation of a slab in our DFT code (56 atoms): 27 s on 16 vCPUs (AMD EPYC).", "rev-vdW-DF2 single point on a slab in our DFT code, with a search for lower electronic states, 3 runs (56 to 61 atoms): 19 to 386 s each on 16 vCPUs (AMD EPYC).", "r²SCAN+rVV10 single point on a slab in our DFT code, with a search for lower electronic states, 2 runs (56 to 61 atoms): 107 to 179 s each on 16 vCPUs (AMD EPYC).", "optB88-vdW single point on a slab in our DFT code, with a search for lower electronic states, 2 runs (56 to 61 atoms): 41 to 68 s each on 16 vCPUs (AMD EPYC, Intel Xeon).", "RPBE single point on a slab in our DFT code, with a search for lower electronic states, 2 runs (56 to 61 atoms): 29 to 169 s each on 16 vCPUs (AMD EPYC, Intel Xeon).", "searches for saddles and their ends with a learned potential, and not DFT (61 atoms): 11 s on one shared H100.", "rev-vdW-DF2 force constants of an adsorbate by finite differences in our DFT code (61 atoms): 369 s on 16 vCPUs (AMD EPYC)."]}